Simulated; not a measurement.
{"formula": "RhPtP", "space_group": "Pcca", "property": "relaxed structure and formation energy", "method": {"name": "r²SCAN", "program": "our DFT code", "known_error": "On compounds other than oxides and halides in our tests, it missed measured formation enthalpies by 0.06 eV per atom and volumes by 1.6% on average. Its competing phases and elements may have used any of our builds. Put on one zero, their energies agreed within 0.13 meV per atom in nine of ten, but about one magnetic run in fifty ended in another state."}, "notes": ["A learned potential took the relaxation's first steps, and DFT finished it. No distortion of lower symmetry was looked for, except any that an order of spins or orbitals brings, so the crystal may be unstable against one.", "The values with spin–orbit coupling rest on a further run, with no atom moved. All the others leave it out. In our tests on six compounds, our DFT code and VASP differed by 0.01 eV per atom on average in the coupling's effect on the formation energy.", "The hull is built from a list of measured and predicted phases of these elements, in the same method. Most of those were relaxed by a learned potential and then loosely by DFT, which in a few left the potential's cell as it was.", "In our tests the cohesive energies of 22 transition metals missed by 0.4 eV per atom on average, and a compound carries its elements' errors in proportion.", "The states at the Fermi level are averaged over about 0.1 eV.", "The formation energy is relative to fcc Rh, fcc Pt and black P (measured enthalpies usually start from red P or else from white P, which lies higher)."], "values": {"formation_energy_eV_per_atom": -0.594, "energy_above_hull_meV_per_atom": 72, "cohesive_energy_eV_per_atom": 5.43, "band_gap_eV": 0.0, "states_at_fermi_level_per_eV_per_atom": 0.39, "unenhanced_sommerfeld_coefficient_mJ_per_K2_per_mol_of_atoms": 0.91, "density_g_per_cm3": 12.4, "volume_Å3_per_atom": 14.68, "magnetic_order": "none", "formation_energy_with_spin_orbit_eV_per_atom": -0.576, "band_gap_with_spin_orbit_eV": 0.0, "states_at_fermi_level_with_spin_orbit_per_eV_per_atom": 0.41, "dimensions_of_bonding": 3, "is_polar": false, "nearest_neighbours_Å": {"Rh–P": 2.36, "Pt–P": 2.42}, "neighbours": {"Rh": "4 P (2 at 2.36 and 2 at 2.37 Å), 2 Pt at 2.77 Å and 4 Rh (2 at 2.78 and 2 at 2.86 Å) [RhP₄ tetrahedron, angles 106 to 115°]", "Pt": "4 P (2 at 2.42 and 2 at 2.57 Å), 2 Rh at 2.77 Å and 4 Pt (2 at 2.78 and 2 at 2.87 Å) [PtP₄ tetrahedron, angles 106 to 117°]", "P": "4 Rh (2 at 2.36 and 2 at 2.37 Å) and 4 Pt (2 at 2.42 and 2 at 2.57 Å) [PRh₄Pt₄ cube]"}, "lowest_mixture_of_other_formulas": [{"formula": "Rh2P", "space_group": "Fm-3m", "share_of_atoms": 0.5, "formation_energy_eV_per_atom": -0.844, "structure_is_from": "the Materials Project"}, {"formula": "Pt5P2", "space_group": "C2/c", "share_of_atoms": 0.438, "formation_energy_eV_per_atom": -0.445, "structure_is_from": "the Materials Project"}, {"formula": "PtP2", "space_group": "Pa-3", "share_of_atoms": 0.062, "formation_energy_eV_per_atom": -0.794, "structure_is_from": "the Materials Project"}], "energy_above_that_mixture_meV_per_atom": 72}, "structure": {"cell": {"a": 5.725, "b": 5.54, "c": 5.554}, "sites": [["Rh", "4d", 0.25, 0, 0.0016], ["Pt", "4e", 0.25, 0.5, 0.4765], ["P", "4c", 0, 0.2298, 0.25]], "relaxed_in": "r²SCAN", "before_relaxation": {"source": "a calculated one from the Alexandria database", "space_group": "Pcca", "cell": {"a": 5.802, "b": 5.568, "c": 5.586}, "sites": [["Rh", "4d", 0.25, 0, 0.0021], ["Pt", "4e", 0.25, 0.5, 0.4732], ["P", "4c", 0, 0.2302, 0.25]]}}, "notes_on_the_results": {"notes": ["Through its 4 P, Rh shares edges with 4 Rh and 2 Pt, and corners with 4 Rh (Rh–P–Rh 115°) and 12 Pt. Through its 4 P, Pt shares edges with 2 Rh and 4 Pt, and corners with 12 Rh and 4 Pt (Pt–P–Pt 104 to 109°).", "Another structure of this formula, one built by analogy with a form of NiRhP, in space group P4/nmm, lies 215 meV per atom above the crystal.", "No lower state came from starting with parallel spins."]}, "run_times": {"relaxation_and_ground_state": ["The learned potential PET-MAD, first guess at the structure, which DFT may not use (12 atoms): 15 s on 4 vCPUs (Intel Xeon).", "Our DFT code, r²SCAN single point, 4 runs (12 atoms): from 16 s (200 k-points, light settings) to 41 s (200 k-points, spin-polarised, light settings) on 4 vCPUs (Intel Xeon), summing to 1.7 min.", "Our DFT code, r²SCAN relaxation, 2 runs (12 atoms): 22 s (490 k-points, 6 steps) and 26 s (240 k-points, 8 steps) on 16 vCPUs (Intel Xeon).", "Our DFT code, r²SCAN single point with band energies (12 atoms, 250 k-points, bands at 219 k-points): 11 s on 16 vCPUs (AMD EPYC).", "Our DFT code, r²SCAN single point with density of states (12 atoms, 108 k-points, 864-point k-mesh for the density of states): 12 s on 16 vCPUs (Intel Xeon).", "Our DFT code, r²SCAN+SOC single point with density of states (12 atoms, 108 k-points, 864-point k-mesh for the density of states): 69 s on 16 vCPUs (Intel Xeon).", "Together these used 45 vCPU-minutes."]}}